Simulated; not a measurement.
{"material": "amorphous In₄₇Zn₃₀Ga₂₃ oxide", "nominal_atomic_percent": {"Ga": 9.79, "In": 20.0, "O": 57.45, "Zn": 12.77}, "how_its_cells_were_made": "The learned potential PET-MAD-S 1.6 cooled 6 melts of about 101 atoms (starting temperature 3400 to 3700 K) at 74 to 81 K/ps, with its pressure corrected to DFT's, to 45% of their starting temperature, and then to 300 K in a few ps. VASP, in r²SCAN+rVV10 without spin, then relaxed each glass's atoms and volume at 0 K. Springs kept the hot anions from pairing. So fast a quench leaves more disorder than a real glass has, and the composition may really crystallise or unmix.", "cell": "Number 4 of 6. One cell's values scatter about the glass's.", "atoms_in_the_cell": {"Ga": 10, "In": 20, "O": 57, "Zn": 12}, "structure": {"method": "A learned potential's quench, last relaxed in r²SCAN+rVV10 by our DFT code.", "cubic_cell_side_angstrom": 10.772, "positions_angstrom": {"Ga": [[9.8, 10.13, 0.33], [5.13, 6.67, 7.12], [6.27, 4.25, 1.35], [6.05, 4.01, 9.0], [3.5, 3.51, 2.1], [0.87, 3.24, 9.17], [5.79, 1.56, 3.32], [7.99, 10.36, 2.81], [2.11, 1.17, 1.36], [8.79, 10.25, 5.96]], "In": [[0.69, 2.09, 6.23], [4.5, 9.47, 2.63], [9.15, 2.36, 4.22], [9.6, 7.56, 2.1], [4.93, 4.72, 4.6], [9.49, 2.31, 1.04], [6.93, 7.77, 4.72], [6.31, 9.68, 8.15], [0.55, 5.71, 7.54], [3.68, 8.94, 10.32], [0.78, 6.76, 0.05], [9.35, 8.02, 8.66], [7.82, 4.98, 6.83], [8.77, 1.61, 8.72], [1.32, 9.45, 2.68], [4.02, 6.59, 2.03], [6.1, 1.08, 0.29], [2.16, 8.39, 7.51], [0.72, 4.4, 2.97], [6.27, 1.83, 6.57]], "O": [[6.24, 10.76, 2.18], [2.95, 10.1, 1.18], [8.36, 9.23, 1.34], [2.78, 9.03, 5.72], [1.37, 3.84, 7.3], [9.15, 0.95, 2.63], [7.41, 8.32, 9.22], [4.63, 0.16, 4.18], [3.14, 5.09, 3.28], [5.57, 2.21, 9.4], [8.67, 6.88, 3.87], [0.48, 3.03, 4.43], [9.3, 5.81, 8.08], [0.98, 6.88, 5.89], [0.26, 8.8, 0.92], [9.38, 3.81, 2.48], [7.74, 0.3, 7.33], [2.48, 10.01, 8.83], [9.19, 8.56, 6.57], [4.09, 4.28, 8.87], [9.42, 6.8, 10.74], [5.49, 10.1, 10.05], [3.89, 7.47, 8.46], [9.87, 0.88, 5.58], [3.89, 1.86, 1.05], [6.44, 5.95, 5.59], [0.69, 7.54, 8.7], [6.3, 5.66, 8.18], [0.34, 0.83, 0.52], [1.34, 5.05, 9.59], [2.83, 7.05, 0.22], [9.89, 3.37, 10.01], [5.13, 8.09, 0.99], [4.47, 4.66, 0.95], [5.8, 8.39, 6.54], [4.34, 2.76, 3.62], [10.35, 8.93, 3.62], [7.06, 1.83, 4.63], [3.74, 5.9, 6.07], [2.22, 1.96, 9.41], [7.51, 3.11, 7.86], [8.28, 0.95, 10.64], [8.82, 4.17, 5.25], [6.57, 2.5, 1.8], [2.75, 8.02, 3.08], [4.98, 0.27, 7.19], [5.2, 7.78, 3.67], [1.73, 3.13, 1.62], [0.46, 6.2, 2.1], [6.35, 5.11, 2.95], [5.06, 3.46, 6.29], [1.81, 0.65, 3.14], [2.68, 1.65, 6.29], [7.68, 9.75, 4.52], [10.75, 1.72, 8.18], [9.94, 10.01, 9.27], [7.13, 4.45, 10.52]], "Zn": [[3.33, 5.83, 9.6], [0.89, 0.28, 9.33], [3.8, 2.8, 10.11], [4.53, 9.75, 5.72], [8.88, 5.1, 10.0], [3.34, 3.89, 7.04], [10.22, 7.73, 5.09], [8.16, 5.01, 3.64], [6.79, 8.62, 0.21], [3.29, 0.85, 7.96], [2.73, 7.19, 4.85], [3.04, 1.32, 4.44]]}}, "density": {"method": "The volume that VASP's r²SCAN+rVV10 gave after the learned potential's quench.", "known_error": "It was 4% from the measured density (root mean square) in 45 oxide glasses and dense films.", "g_per_cm3": 6.23}, "thermal_conductivity": {"method": "Calculated by the harmonic theory of Allen and Feldman, in r²SCAN+rVV10 without spin, by our plane-wave PAW DFT code. That relaxed the cell's atoms again at its volume, to 0.003 eV/Å, and found its force constants by perturbation theory, at 500 eV and Γ. They were interpolated to 4×4×4 wavevectors, with the long-ranged forces of the Born charges. A mode's diffusivity sums its couplings to the others by the heat flux, and we gave that sum's delta function a Gaussian's standard deviation of 1 meV, which is four spacings of the lower half of the modes. The modes have Bose–Einstein statistics, and the structure is frozen at every temperature. Anharmonicity, the long free paths of sound waves, any electrons' heat and a film's interfaces are left out.", "known_error": "It usually reads low, and it failed its check on films. For about 55 bulk oxide glasses at room temperature, it gave a median 0.8 of the measured value, and 0.65 to 1.1 for eight in ten. About a quarter of those were measured as diffusivities, which we multiplied by our own heat capacities. For 19 oxide and nitride films the median was 0.8 too, but that range was 0.5 to 1.6, and it predicted the changes between one laboratory's films no better than assuming none. In–Zn and In–Ga–Zn oxides read 0.45 to 0.75, and no oxide of Hf or Zr could be checked. Other temperatures are nearly unchecked, and the cold values can be much lower still, as Si₃N₄'s was at 100 K.", "at_300_k_w_per_m_k": 0.783, "along_x_y_and_z_at_300_k_w_per_m_k": [0.707, 0.8, 0.842], "by_temperature_w_per_m_k": {"100 K": 0.45, "150 K": 0.587, "200 K": 0.679, "250 K": 0.741, "300 K": 0.783, "400 K": 0.833, "500 K": 0.86, "600 K": 0.876}}, "dielectric_response": {"method": "Perturbation theory in r²SCAN+rVV10 by our DFT code, on a shifted 2×2×2 mesh, with the ions' part from the harmonic modes at Γ. One soft mode can dominate that part in a cell.", "known_error": "These weren't themselves checked against measurements. In 356 oxide cells both constants were a median 2% above those of a method in VASP, whose static constant erred by about 25% against measured oxides. That one was 1.6 to 1.8 times too high for five of nine films with much La or Zr, and only 0.4 to 0.6 of the four highest measured constants, those of Nb₂O₅, SrTa₂O₆, LaLuO₃ and a bismuth borate.", "electronic_dielectric_constant": 4.25, "static_dielectric_constant": 13.9, "mean_born_charges_e": {"Ga": 2.97, "In": 3.2, "O": -2.09, "Zn": 2.14}}, "run_times": ["r²SCAN+rVV10 relaxation, perturbation theory with a field and Allen–Feldman sums in our DFT code (99 atoms): 730 s on 16 vCPUs (AMD EPYC)."]}